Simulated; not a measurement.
{"formula": "Ca2Pd7GaP3", "space_group": "I-4m2", "property": "orbital make-up of the electronic states", "method": {"name": "r²SCAN, with Löwdin's projections of the states", "program": "our DFT code", "known_error": "In our tests on 61 crystals, our DFT code and VASP agreed within 0.05 eV on a centre and 1 point on a share nine times in ten, but another choice of orbitals often changes a share by 10 to 60% of itself, and typically moves a centre by 0.1 eV, or by 0.3 for an early metal's d and 0.7 for a metal's p."}, "notes": ["Our DFT code projects the states on free atoms' orbitals, made orthogonal by Löwdin's method, and our own script averages over energy, so counts and shares are approximate.", "A shell's centre is the mean energy of the middle 80% of its filled states, over all its element's atoms, and its marks are the means around their 10% and 90% points. Its count includes its share of the bonds, so a formally empty shell has one too.", "Energies are from the Fermi level, and states are counted down to −12 eV, or −17 for Ga 4s, Ga 4p and P 3p. A shell may have gaps between its marks, so its centre is a mean and needn't be a level. Weight in a distant band can pull a mark far out, and the centre too.", "Densities of states are of both spins, and are converged to about 5%, except beside narrow peaks and in dips. Those at the Fermi level are averaged over about 0.1 eV, so beside a steep edge they take in its tail.", "The rest of the states lies in shells that aren't named, such as most elements' outer s, or in no orbital, as between the atoms. Most metals' empty p shells aren't projected on, so their neighbours' counts and shares take in part of that weight.", "The empty d shell of Ca is projected on for the shares, and not for the counts.", "The d shell of Ca is wide enough to take in part of the neighbours' states, so its weight at the Fermi level can be too high."], "values": {"filled_shells": {"Pd 4d": {"electrons_per_atom": 9.3, "centre_eV": -3.46, "lower_mark_eV": -5.6, "upper_mark_eV": -1.6}, "Ga 4s": {"electrons_per_atom": 1.3, "centre_eV": -6.67, "lower_mark_eV": -8.4, "upper_mark_eV": -1.2}, "Ga 4p": {"electrons_per_atom": 2.0, "centre_eV": -4.0, "lower_mark_eV": -6.0, "upper_mark_eV": -1.2}, "P 3p": {"electrons_per_atom": 4.0, "centre_eV": -4.03, "lower_mark_eV": -6.2, "upper_mark_eV": -0.7}}, "states_at_the_fermi_level_per_eV_per_atom": 0.41, "mean_states_per_eV_per_atom_in_ranges_from_the_fermi_level": {"−1.5 to 0 eV": 0.49, "−0.3 to 0 eV": 0.39, "0 to 0.3 eV": 0.37, "0 to 1.5 eV": 0.33}, "shares_at_the_fermi_level_percent": {"Pd 4d": 45, "P 3p": 27, "Ga 4p": 7, "Ca 3d": 7, "Ga 4s": 1, "the rest": 12}, "states_at_the_fermi_level_per_eV_per_atom_of_its_element": {"Ca 3d": 0.19, "Pd 4d": 0.35, "Ga 4s": 0.039, "Ga 4p": 0.4, "P 3p": 0.49}}, "structure": {"cell": {"a": 4.093, "c": 26.022}, "sites": [["Ca", "4e", 0, 0, 0.3363], ["Pd", "2a", 0, 0, 0], ["Pd", "4e", 0, 0, 0.2092], ["Pd", "4f", 0, 0.5, 0.0697], ["Pd", "4f", 0, 0.5, 0.5714], ["Ga", "2b", 0, 0, 0.5], ["P", "2c", 0, 0.5, 0.25], ["P", "4e", 0, 0, 0.1198]], "relaxed_in": "r²SCAN", "starting_structure": "a calculated one, made by putting other elements into a structure from the Materials Project or the Crystallography Open Database and relaxing it with the learned potential PET-OMat"}, "ground_state": {"method": "r²SCAN", "program": "our DFT code", "energy_above_hull_meV_per_atom": 0, "magnetic_order": "none"}, "notes_on_the_results": {"notes": ["Within 1.5 eV of the Fermi level the density of states, per eV and atom and averaged over about 0.1 eV, is highest (0.89) at the lower end of that range. Within 1.5 eV of the Fermi level it is lowest (0.26) at +0.95 eV."]}, "run_times": {"this_property": ["Our DFT code, r²SCAN single point with density of states, 2 runs (13 atoms, 9×9×9 k-mesh, 16×16×16 k-mesh for the density of states): 82 to 85 s each on 16 vCPUs (AMD EPYC).", "Of these, the runs added for the analysis of the shells (methods run: r²SCAN) used 22 vCPU-minutes.", "Of these, the runs added for the analysis of the Fermi level (methods run: r²SCAN) used 23 vCPU-minutes.", "A calculation may also rest on runs that weren't added for it."]}}